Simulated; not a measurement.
{"formula": "W2MoMnB4", "space_group": "Pmm2", "property": "orbital make-up of the electronic states", "method": {"name": "r²SCAN, with Löwdin's projections of the states", "program": "our DFT code", "known_error": "In our tests on 61 crystals, our DFT code and VASP agreed within 0.05 eV on a centre and 1 point on a share nine times in ten, but another choice of orbitals often changes a share by 10 to 60% of itself, and typically moves a centre by 0.1 eV, or by 0.3 for an early metal's d and 0.7 for a metal's p."}, "notes": ["Our DFT code projects the states on free atoms' orbitals, made orthogonal by Löwdin's method, and our own script averages over energy, so counts and shares are approximate.", "A shell's centre is the mean energy of the middle 80% of its filled states, over all its element's atoms, and its marks are the means around their 10% and 90% points. Its count includes its share of the bonds, so a formally empty shell has one too.", "Energies are from the Fermi level, and states are counted down to −12 eV, or −17 for W 5d, Mo 4d and B 2p. A shell may have gaps between its marks, so its centre is a mean and needn't be a level. Weight in a distant band can pull a mark far out, and the centre too.", "Densities of states are of both spins, and are converged to about 5%, except beside narrow peaks and in dips. Those at the Fermi level are averaged over about 0.1 eV, so beside a steep edge they take in its tail.", "The rest of the states lies in shells that aren't named, such as most elements' outer s, or in no orbital, as between the atoms. Most metals' empty p shells aren't projected on, so their neighbours' counts and shares take in part of that weight.", "These states are calculated without spin–orbit coupling, which would split W 5d.", "The remaining notes are on the crystal's structure and ground state.", "r²SCAN can give a metal moments that are too large, or that the real one lacks, and can choose the wrong order."], "values": {"filled_shells": {"W 5d": {"electrons_per_atom": 4.9, "centre_eV": -4.11, "lower_mark_eV": -8.3, "upper_mark_eV": -1.0}, "Mo 4d": {"electrons_per_atom": 5.2, "centre_eV": -4.0, "lower_mark_eV": -8.0, "upper_mark_eV": -0.9}, "Mn 3d": {"electrons_per_atom": 5.7, "centre_eV": -2.98, "lower_mark_eV": -5.7, "upper_mark_eV": -0.9}, "B 2p": {"electrons_per_atom": 2.6, "centre_eV": -5.73, "lower_mark_eV": -10.0, "upper_mark_eV": -2.7}}, "states_at_the_fermi_level_per_eV_per_atom": 0.3, "mean_states_per_eV_per_atom_in_ranges_from_the_fermi_level": {"−1.5 to 0 eV": 0.33, "−0.3 to 0 eV": 0.32, "0 to 0.3 eV": 0.37, "0 to 1.5 eV": 0.44}, "shares_at_the_fermi_level_percent": {"W 5d": 38, "Mn 3d": 26, "Mo 4d": 20, "B 2p": 12, "the rest": 4}, "states_at_the_fermi_level_per_eV_per_atom_of_its_element": {"W 5d": 0.46, "Mo 4d": 0.48, "Mn 3d": 0.64, "B 2p": 0.074}}, "structure": {"cell": {"a": 3.062, "b": 3.134, "c": 8.28}, "sites": [["W", "1a", 0, 0, 0], ["W", "1b", 0, 0.5, 0.4886], ["Mo", "1c", 0.5, 0, 0.702], ["Mn", "1d", 0.5, 0.5, 0.2097], ["B", "1a", 0, 0, 0.2774], ["B", "1b", 0, 0.5, 0.792], ["B", "1c", 0.5, 0, 0.4005], ["B", "1d", 0.5, 0.5, 0.9179]], "relaxed_in": "r²SCAN", "starting_structure": "a calculated one, made by putting other elements into a structure from the Materials Project or the Crystallography Open Database and relaxing it with the learned potential PET-OMat"}, "ground_state": {"method": "r²SCAN", "program": "our DFT code", "energy_above_hull_meV_per_atom": 8, "magnetic_order": "ferromagnetic"}, "notes_on_the_results": {"notes": ["Within 1.5 eV of the Fermi level the density of states, per eV and atom and averaged over about 0.1 eV, is highest (0.62) at the upper end of that range. Within 1.5 eV of the Fermi level it is lowest (0.26) at −1.15 eV."]}, "run_times": {"this_property": ["Our DFT code, r²SCAN single point with density of states, 2 runs (8 atoms, 3,528-point k-mesh for the density of states, spin-polarised): 60 s (660 k-points) and 2.0 min (2,023 k-points) on 16 vCPUs (AMD EPYC)."]}}